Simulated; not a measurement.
{"formula": "Ca2MgGa3Al4", "space_group": "P-4m2", "property": "plasma frequency and Fermi velocity", "method": {"name": "r²SCAN", "program": "The DFT code and BoltzTraP2 26.3.1", "known_error": "In our tests on 28 metals, its plasma frequencies missed the measured ones by 13% in the median and were mostly too high, most of all in the magnets Fe and FeSn, at 1.7 and 2.6 times the measured."}, "notes": ["BoltzTraP2 interpolated the bands from 1632 irreducible k-points. The sums over the Fermi surface are at 300 K, without spin–orbit coupling. The plasma frequency is Drude's, unscreened. All electrons are taken to have one mean free path λ, which isn't calculated. Correlations that make electrons heavier are left out."], "structure": {"cell": {"a": 4.281, "c": 11.255}, "sites": [["Ca", "2g", 0, 0.5, 0.2578], ["Mg", "1a", 0, 0, 0], ["Ga", "1b", 0.5, 0.5, 0], ["Ga", "2g", 0, 0.5, 0.6342], ["Al", "1c", 0.5, 0.5, 0.5], ["Al", "1d", 0, 0, 0.5], ["Al", "2g", 0, 0.5, 0.8555]], "relaxed_in": "r²SCAN", "starting_structure": "a calculated one from the Alexandria database"}, "values": {"plasma_frequency_eV": 3.77, "rms_fermi_velocity_1e5_m_per_s": 7.1, "resistivity_times_mean_free_path_1e-16_ohm_m2": 26.5, "lowest_plasma_frequency_eV": 1.91, "highest_plasma_frequency_eV": 4.41, "resistivity_times_mean_free_path_along_best_axis_1e-16_ohm_m2": 19.8, "resistivity_times_mean_free_path_along_worst_axis_1e-16_ohm_m2": 80.0}, "ground_state": {"method": "r²SCAN", "program": "dft", "energy_above_hull_meV_per_atom": 44, "magnetic_order": "none"}, "notes_on_the_results": {"notes": ["The plasma frequency is 4.41 eV in the ab plane and 1.91 along c, with a root mean square of 3.77. On their own k-mesh, these sums have 0.22 states per eV and atom at the Fermi level.", "The resistivity times λ is 19.8 × 10⁻¹⁶ Ω m² in the ab plane and 80.0 along c, with a harmonic mean of 26.5."]}, "run_times": {"this_property": ["r²SCAN single point with band energies (10 atoms, 256 k-points, bands at 50 k-points): 24 s on 4 vCPUs (AMD EPYC).", "r²SCAN single point with band energies, 8 runs (10 atoms, 256 k-points): from 11 s (bands at 105 k-points) to 41 s (bands at 1,632 k-points) on 16 vCPUs (AMD EPYC), summing to 2.5 min.", "BoltzTraP2, band interpolation and Boltzmann transport, 5 runs (10 atoms): from 5 s (6 bands, 105 irreducible k-points) to 19 s (6 bands, 1,632 irreducible k-points) on 4 vCPUs (Intel Xeon), summing to 44 s.", "Together these used 45 vCPU-minutes."]}}